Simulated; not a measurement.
{"formula": "Ti2Ta2Rh", "space_group": "I4/mmm", "property": "orbital make-up of the electronic states", "method": {"name": "r²SCAN, with Löwdin's projections of the states", "program": "our DFT code", "known_error": "In our tests on 61 crystals, our DFT code and VASP agreed within 0.05 eV on a centre and 1 point on a share nine times in ten, but another choice of orbitals often changes a share by 10 to 60% of itself, and typically moves a centre by 0.1 eV, or by 0.3 for an early metal's d and 0.7 for a metal's p."}, "notes": ["Our DFT code projects the states on free atoms' orbitals, made orthogonal by Löwdin's method, and our own script averages over energy, so counts and shares are approximate.", "A shell's centre is the mean energy of the middle 80% of its filled states, over all its element's atoms, and its marks are the means around their 10% and 90% points. Its count includes its share of the bonds, so a formally empty shell has one too.", "Energies are from the Fermi level, and states are counted down to −12 eV, or −17 for Ti 3d and Ta 5d. A shell may have gaps between its marks, so its centre is a mean and needn't be a level. Weight in a distant band can pull a mark far out, and the centre too.", "Densities of states are of both spins, and are converged to about 5%, except beside narrow peaks and in dips. Those at the Fermi level are averaged over about 0.1 eV, so beside a steep edge they take in its tail.", "The rest of the states lies in shells that aren't named, such as most elements' outer s, or in no orbital, as between the atoms. Most metals' empty p shells aren't projected on, so their neighbours' counts and shares take in part of that weight.", "These states are calculated without spin–orbit coupling, which would split Ta 5d."], "structure": {"cell": {"a": 3.161, "c": 16.385}, "sites": [["Ti", "4e", 0, 0, 0.4058], ["Ta", "4e", 0, 0, 0.1984], ["Rh", "2a", 0, 0, 0]], "relaxed_in": "r²SCAN", "starting_structure": "a calculated one from the Alexandria database"}, "values": {"filled_shells": {"Ti 3d": {"electrons_per_atom": 2.8, "centre_eV": -1.67, "lower_mark_eV": -3.9, "upper_mark_eV": -0.3}, "Ta 5d": {"electrons_per_atom": 4.1, "centre_eV": -1.74, "lower_mark_eV": -3.7, "upper_mark_eV": -0.3}, "Rh 4d": {"electrons_per_atom": 8.3, "centre_eV": -3.14, "lower_mark_eV": -4.3, "upper_mark_eV": -1.6}}, "states_at_the_fermi_level_per_eV_per_atom": 0.98, "mean_states_per_eV_per_atom_in_ranges_from_the_fermi_level": {"−1.5 to 0 eV": 1.17, "−0.3 to 0 eV": 1.22, "0 to 0.3 eV": 0.81, "0 to 1.5 eV": 0.95}, "shares_at_the_fermi_level_percent": {"Ta 5d": 40, "Ti 3d": 37, "Rh 4d": 8, "the rest": 15}, "states_at_the_fermi_level_per_eV_per_atom_of_its_element": {"Ti 3d": 0.91, "Ta 5d": 0.97, "Rh 4d": 0.4}}, "ground_state": {"method": "r²SCAN", "program": "our DFT code", "energy_above_hull_meV_per_atom": 53, "magnetic_order": "none"}, "notes_on_the_results": {"notes": ["Within 1.5 eV of the Fermi level the density of states, per eV and atom and averaged over about 0.1 eV, is highest (1.75) at +1.25 eV. Within 1.5 eV of the Fermi level it is lowest (0.61) at +0.45 eV."]}, "run_times": {"this_property": ["Our DFT code, r²SCAN single point with density of states (5 atoms, 11×11×11 k-mesh, 21×21×21 k-mesh for the density of states): 14 s on 16 vCPUs (AMD EPYC)."]}}